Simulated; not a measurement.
{"formula": "PuAuAs2", "space_group": "P4/nmm", "property": "magnetic ground state among collinear orders", "method": {"name": "r²SCAN", "program": "dft", "known_error": "On compounds of Ce, Yb and the actinides in our tests, it told rightly whether a magnet has a net moment or is an antiferromagnet in 29 of 41, and gave moments to 30 of 43 that have no magnetic order."}, "notes": ["The moments are spins alone, and a site's is that within a sphere whose radius is about 0.4 of its atom's shortest bond.", "A label such as As1 counts that element's sites, in the structure's order.", "The values with spin–orbit coupling rest on a further run, with no atom moved and the spins started along c. All the others leave it out. A small change in an actinide's spin doesn't show that the coupling matters little.", "A partly filled 5f shell has several states in r²SCAN, and a calculation can end in one that is up to 0.1 eV per atom above the lowest, with another gap and another ranking of the magnetic orders. In our tests, r²SCAN's volumes for metals with moments on plutonium ran from 6% too small to 10% too large.", "The moments on plutonium are the spins alone, without the orbital moment, which opposes the spin and is usually as large or larger. The real moments on plutonium, and their order, may be quite different, and in many such metals they vanish. With five 5f electrons plutonium's real moment is about 1 μB at most, and with six it is zero, so a larger spin here doesn't mean a larger real moment.", "The fillings of the 5f orbitals in these states weren't compared, so some of the difference between them may not be a coupling of the spins.", "DFT can miss strong correlation in the 5f bands of plutonium, so the real states at the Fermi level may be quite different.", "r²SCAN can give a metal moments that are too large, or that the real one lacks, and can choose the wrong order."], "caution": "Some of these results are doubtful; see the notes after them.", "structure": {"origin_choice": 2, "cell": {"a": 4.077, "c": 9.896}, "sites": [["Pu", "2c", 0.25, 0.25, 0.2704], ["Au", "2a", 0.75, 0.25, 0], ["As", "2b", 0.75, 0.25, 0.5], ["As", "2c", 0.25, 0.25, 0.8084]], "relaxed_in": "r²SCAN", "starting_structure": "a guess, made by putting other elements into another crystal's structure, and relaxing or resizing it with learned potentials"}, "values": {"magnetic_order": "antiferromagnetic", "kind_of_order_is_decided_in_this_method": true, "net_moment_μB_per_formula_unit": 0.0, "site_moments_μB": {"Pu": [4.77, -4.77], "As1": [0.06, -0.06], "As2": [0.07, -0.07]}, "with_spin_orbit": {"sizes_of_spin_moments_μB": {"Pu": 4.53}}, "without_it_on_the_same_k_points": {"sizes_of_spin_moments_μB": {"Pu": 4.76}}, "list_of_orders": [{"order": "the ground state's order (spins opposed in none of the Pu–Pu pairs at 4.07 Å, none at 5.41 Å and all at 6.05 Å)", "energy_meV_per_magnetic_atom": -32}, {"order": "spins opposed in none of the Pu–Pu pairs at 4.07 Å, all at 5.41 Å and all at 6.05 Å", "energy_meV_per_magnetic_atom": -25}, {"order": "spins opposed in none of the Pu–Pu pairs at 4.07 Å, all at 5.41 Å and none at 6.05 Å", "energy_meV_per_magnetic_atom": -2.7}, {"order": "parallel spins", "energy_meV_per_magnetic_atom": 0}, {"order": "spins opposed in all of the Pu–Pu pairs at 4.07 Å, half at 5.41 Å and half at 6.05 Å", "energy_meV_per_magnetic_atom": 0.6}]}, "ground_state": {"method": "r²SCAN", "program": "dft", "energy_above_hull_meV_per_atom": 0}, "notes_on_the_results": {"notes": ["By their coarse meshes of k-points, the list's energies can be several meV off.", "Spins are parallel out to 5.77 Å, and opposed in all of the Pu–Pu pairs at 6.08 Å and in none at 7.89 Å. The spins form (001) layers 4.5 to 5.4 Å apart, two up and two down.", "This is the lowest state found from six collinear starts. The list's distances and energies, per Pu, are from rougher runs with fewer k-points, on the structure relaxed from parallel spins. With the two compared states relaxed and with the full k-points, this state lies 35 meV per Pu below parallel spins. The list leaves out further states, from +8.5 up.", "Spin–orbit coupling takes the ground state's density of states at the Fermi level from 0.30 to 0.64 per eV per atom. So large a change may come from a sharp peak, and is then unreliable."]}}